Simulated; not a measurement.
{"formula": "K2P2S6", "space_group": "Immm", "property": "relaxed structure and formation energy", "method": {"name": "r²SCAN+rVV10", "program": "dft", "known_error": "On compounds with a large volume per atom in our tests, it missed measured formation enthalpies by 0.06 eV per atom and volumes by 1.7% on average. Its competing phases and elements may have used any of our builds. Put on one zero, their energies agreed within 0.13 meV per atom in nine of ten, but about one magnetic run in fifty ended in another state."}, "notes": ["A learned potential took the relaxation's first steps, and DFT finished it. No distortion of lower symmetry was looked for, except any that an order of spins or orbitals brings, so the crystal may be unstable against one.", "The hull is built from a list of measured and predicted phases of these elements, in the same method. Most of those were relaxed by a learned potential and then loosely by DFT, which in a few left the potential's cell as it was.", "A label such as S1 counts that element's sites, in the structure's order.", "The formation energy is relative to bcc K, black P (measured enthalpies usually start from red P or else from white P, which lies higher) and orthorhombic S₈.", "The gap in r²SCAN+rVV10 is typically 20 to 30% too narrow, by our tests."], "values": {"formation_energy_eV_per_atom": -0.796, "energy_above_hull_meV_per_atom": 0, "cohesive_energy_eV_per_atom": 3.54, "band_gap_eV": 1.89, "gap_is_direct": false, "least_direct_gap_eV": 1.91, "density_g_per_cm3": 2.19, "volume_Å3_per_atom": 25.18, "magnetic_order": "none", "dimensions_of_bonding": 3, "is_polar": false, "nearest_neighbours_Å": {"P–S": 1.97, "K–S": 3.39}, "neighbours": {"K": "10 S (4 at 3.39, 2 at 3.44 and 4 at 3.60 Å)", "P": "4 S (2 at 1.97 and 2 at 2.15 Å)", "S1": "2 P at 2.15 Å (86° apart) and 2 K at 3.44 Å", "S2": "1 P at 1.97 Å and 4 K (2 at 3.39 and 2 at 3.60 Å)"}, "shortest_distances_of_other_pairs_Å": {"K–P": 3.72, "K–K": 3.93}, "lowest_mixture_of_other_formulas": [{"formula": "P4S10", "space_group": "P-1", "share_of_atoms": 0.35, "formation_energy_eV_per_atom": -0.209, "structure_is_from": "the Materials Project"}, {"formula": "K2PS4", "space_group": "P2_1/c", "share_of_atoms": 0.35, "formation_energy_eV_per_atom": -0.973, "structure_is_by_analogy": true}, {"formula": "K4P2S6", "space_group": "P2_1/c", "share_of_atoms": 0.3, "formation_energy_eV_per_atom": -1.123, "structure_is_from": "the Materials Project"}], "energy_above_that_mixture_meV_per_atom": -46}, "structure": {"cell": {"a": 6.828, "b": 8.12, "c": 9.082}, "sites": [["K", "4g", 0, 0.2581, 0], ["P", "4i", 0, 0, 0.3383], ["S", "4h", 0, 0.1926, 0.5], ["S", "8m", 0.2478, 0, 0.2267]], "relaxed_in": "r²SCAN+rVV10", "before_relaxation": {"source": "a calculated one from the Materials Project", "space_group": "Immm", "cell": {"a": 6.908, "b": 8.35, "c": 9.165}, "sites": [["K", "4g", 0, 0.2555, 0], ["P", "4i", 0, 0, 0.3393], ["S", "4h", 0, 0.1865, 0.5], ["S", "8m", 0.2439, 0, 0.2285]]}}, "notes_on_the_results": {"notes": ["Through its 4 S, P shares an edge with 1 P. That count leaves out K.", "Another structure of this formula, one built by analogy with a form of NaPS₃, in space group P2_1/m, is level with the crystal, and has nearly the same volume.", "The relaxed crystal is itself among the listed phases, one from the Materials Project, and the Materials Project or the COD lists a sample in its space group.", "No moments survive from a start with parallel spins.", "The band gap is indirect, from a point near k = (0, 0, 0.33) to the zone-boundary point k = (0, 0.5, 0.5). The least direct gap lies at the zone-boundary point k = (0, 0.5, 0.5). Here k is in the reciprocal axes of the conventional cell."]}, "run_times": {"relaxation_and_ground_state": ["r²SCAN+rVV10 single point, 2 runs (10 atoms): 8 s (45 k-points, spin-polarised) and 8 s (144 k-points) on 4 vCPUs (AMD EPYC).", "r²SCAN+rVV10 relaxation (10 atoms, 45 k-points, 7 steps): 8 s on 4 vCPUs (AMD EPYC).", "r²SCAN+rVV10 single point with band energies, 2 runs (10 atoms, 45 k-points): 9 s (bands at 16 k-points) and 12 s (bands at 52 k-points) on 4 vCPUs (AMD EPYC).", "Together these used 3.0 vCPU-minutes."]}}